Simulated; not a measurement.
{"formula": "NdScO3", "space_group": "Pnma", "property": "the gap and the moments in a hybrid functional", "method": {"name": "a hybrid functional, starting from the crystal as relaxed in r²SCAN", "program": "dft", "settings": {"hybrid": "PBE0"}, "run_in": "PBE0", "as_run": ["The DFT code calculated the crystal as relaxed in r²SCAN, with no atom moved, in PBE0, which has 25% exact exchange at every range, with the rest of exchange and correlation from PBE."], "in_general": "Bands and any moments are made self-consistent in the hybrid from the ground state's magnetic order, with atoms held and without spin–orbit coupling. The less a crystal screens, the more exact exchange it needs. In our tests against 125 nonmagnetic solids' measured gaps, HSE06 was mostly nearer where PBE0 gave under 5 eV, which averaged 0.5 too wide. PBE0 was nearer above. Beyond 6.5 eV both fell short. The DFT code gives the levels and the moments, and our own scripts find the band edges among them.", "caveats": ["The 4f electrons of Nd are held in the core, so these bands lack their levels, some of which may really lie inside a gap.", "Our PAW files hold the 4f electrons of Nd in the core, as those of a trivalent ion, so its 4f moments and levels are left out unless a method treats that shell by name."]}, "notes": ["The DFT code calculated the crystal as relaxed in r²SCAN, with no atom moved, in PBE0, which has 25% exact exchange at every range, with the rest of exchange and correlation from PBE.", "The 4f electrons of Nd are held in the core, so these bands lack their levels, some of which may really lie inside a gap."], "structure": {"cell": {"a": 5.8, "b": 8.02, "c": 5.579}, "sites": [["Nd", "4c", 0.0562, 0.25, 0.4844], ["Sc", "4a", 0, 0, 0], ["O", "4c", 0.4602, 0.25, 0.6081], ["O", "8d", 0.2002, 0.5572, 0.6991]], "relaxed_in": "r²SCAN", "starting_structure": "a measured one from the Crystallography Open Database"}, "values": {"band_gap_by_PBE0_in_eV": 6.91}, "notes_on_the_results": {"notes": ["Band gap (PBE0): 6.91 eV, direct, at Γ. r²SCAN's own gap is 4.92 eV, and direct."]}, "run_times": {"this_calculation": ["PBE0 single point with band energies (20 atoms, 24 k-points, bands at 6 k-points): 84 s on 16 vCPUs (AMD EPYC)."]}}